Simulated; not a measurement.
{"fragment": "TaF4", "formula": "TaF4", "face": "ε-TaN(10-11)", "about": "Part of a network of reactions for the thermal atomic layer deposition of TaN on itself. The slab was cut from the crystal at rev-vdW-DF2's lattice (a = 5.210, c = 2.913 Å), and is 9.2 Å thick, with its lowest 58% of atoms held and N outermost. In rev-vdW-DF2 it had the lowest surface energy of 12 endings with the film's own formula, of 4 low-index faces that aren't polar, each in its smallest cell. In rev-vdW-DF2's tests of this slab with Cl, CO and an adatom, a finer k-mesh than the energies' moved an energy of adsorption by up to 0.02 eV (0.7%), a wider cell (where the site was the same) by 0.006 eV (0.3%), and more held layers by 0.03 eV (1.1%), where the percentages are of those energies' mean size. Vibrations are taken on a rigid slab, so by the reduced mass the stretch of a bond to one of its N, other than H's, can be a quarter or more too low. The film is taken to be this form of the crystal, though it may grow in another, or be amorphous.", "method": "Plane-wave PAW DFT. rev-vdW-DF2 made the structures and vibrations, from starts that learned potentials proposed, and r²SCAN+rVV10, optB88-vdW and RPBE are single points on those structures. optB88-vdW is close kin to rev-vdW-DF2, so their agreement shows little, and RPBE has no dispersion, so it binds large fragments too weakly. A star marks what is adsorbed. Each fragment is alone in its cell on a clean face, where a film that grows is crowded and rough. Energies are electronic, with no zero-point energy unless they say so. The slab is Ta48N48, with its lowest 56 atoms held, in a cell of 1.12 nm² by 25 Å, with a dipole correction. Its k-mesh is 2×2 shifted for structures and 3×3 shifted for energies, which are extrapolated from a Gaussian smearing of 0.2 eV. Each energy had a search for lower electronic states. rev-vdW-DF2's also tested for a magnet, and the other methods have spin only where it found one. Free molecules and solids were relaxed in rev-vdW-DF2 too, in cells and meshes of their own, and each method has one cutoff for them and the slab. Atoms count as bonded within 1.22 times the sum of their covalent radii plus 0.1 Å, and hollows of different stacking aren't told apart. Wavenumbers are with the slab held still, so by the reduced mass the stretch of a bond to one of its atoms is too low, by up to about half where that atom is much the lighter.", "search": "The learned potential PET-MAD relaxed 112 starts, which were made by docking it at random sites. It then tried 96 changes to the lowest. Another learned potential relaxed 144 more starts. DFT relaxed 5 of the proposed structures.", "known_errors": ["Against 9 binding energies of H, O and small molecules on Ru, Rh and Ir, derived from measurements, the mean absolute error was 0.33 eV (29% of the mean size) in rev-vdW-DF2, 0.49 (43%) in r²SCAN+rVV10, 0.33 (29%) in optB88-vdW and 0.29 (25%) in RPBE. In rev-vdW-DF2, all of them were too strong. RPBE's error is mostly that of NH₃ and two alkanes, which it binds too weakly or not at all. In rev-vdW-DF2, 7 differences between them of over 0.2 eV (0.61 on average) were 25% off, and 100% had the right sign. So rev-vdW-DF2 missed our pass mark (0.2 eV and 25%, with differences under 50% off and 85% right in sign). Trends between faces are barely tested. No measured case had a halogen, a precursor or a large ligand, or was on Mo or a compound.", "In all 26 whole reactions that were checked against tabulated enthalpies (of metal halides, carbonyls and RuO₄), all four methods put the way from the gaseous precursor to the film too far uphill, by a mean 1.6 to 1.9 eV a molecule (47% to 57% of the mean size). Their spread doesn't show this error, and how it's shared among the steps is unknown.", "A random 75 early fragments were searched again, about three times as hard and from another seed. In rev-vdW-DF2 that found a state over 0.1 eV lower (3% of a mean formation energy) in 6 of them, by at most 0.8 eV. The larger ones among them had had about 50 to 65 starts on PET-MAD, where later ones have 112."], "first_starts_that_became_something_else_on_PET-MAD": {"TaF3* + F*": 14}, "adsorption_energy_eV": {"reaction": "TaF4(g) → TaF4*", "unpaired_electrons_in_the_gas": 1, "rev-vdW-DF2": -4.44, "r²SCAN+rVV10": -4.91, "optB88-vdW": -4.54, "RPBE": -3.12, "range": "1.79 eV, 42% of their mean size (0.47 eV without RPBE)", "signs": "agree"}, "formation_energy_eV": {"reaction": "Ta(solid) + 4 HF(g) → TaF4* + 2 H2(g)", "rev-vdW-DF2": -7.32, "r²SCAN+rVV10": -8.04, "optB88-vdW": -7.78, "RPBE": -6.14, "range": "1.90 eV, 26% of their mean size (0.72 eV without RPBE)", "signs": "agree"}, "desorption": {"about": "Whole, by detailed balance with an ideal gas, assuming that every collision sticks with no barrier, on 15 sites a nm². It may react sooner. The adsorbate's atoms vibrate harmonically on a rigid slab, with imaginary modes and those under 50 cm⁻¹ raised to that, which understates the entropy of what is loosely bound.", "°C": [200, 300, 400], "rev-vdW-DF2_zero_point_change_on_adsorbing_eV": 0.04, "free_energy_of_adsorption_at_10_Pa_eV": {"rev-vdW-DF2": [-2.96, -2.66, -2.37], "r²SCAN+rVV10": [-3.42, -3.12, -2.83], "optB88-vdW": [-3.06, -2.76, -2.47], "RPBE": [-1.63, -1.33, -1.04]}, "log10_rate_constant_per_s": {"rev-vdW-DF2": [-27.8, -19.8, -14.1], "r²SCAN+rVV10": [-32.7, -23.8, -17.6], "optB88-vdW": [-28.9, -20.6, -14.9], "RPBE": [-13.7, -8.1, -4.2], "range": [19.0, 15.7, 13.4], "range_without_RPBE": [4.9, 4.0, 3.5]}}, "in_rev-vdW-DF2": {"bonded": "Ta to 1 N and 4 Ta; F to 1 Ta (×3)", "bonds_to_the_slab_Å": {"Ta1–N(s)": [2.12], "Ta1–Ta(s)": [2.75, 3.01, 3.37, 3.41], "F2–Ta(s)": [2.21], "F3–Ta(s)": [2.1], "F4–Ta(s)": [2.12]}, "own_bonds_Å": {"Ta1–F2": 2.03, "Ta1–F3": 2.13, "Ta1–F4": 2.07, "Ta1–F5": 1.89}, "bader_charge_e": -0.8, "bader_charges_e": {"Ta1": 2.0, "F2": -0.72, "F3": -0.73, "F4": -0.71, "F5": -0.65}, "work_function_eV": {"clean": 4.28, "with_it": 4.57}, "d_band_centre_of_the_bonded_atoms_when_clean_eV": 0.9, "largest_move_of_a_slab_atom_Å": 0.17, "wavenumbers_cm-1": "73 90 106 140 172 177 227 261 270 331 362 390 437 463 625", "poses_and_their_eV_above_it_on_the_structures_mesh": [["Ta to 1 N and 4 Ta; F to 1 Ta (×3)", 0.0], ["Ta to 2 N and 4 Ta; F to 1 Ta (×3)", 0.39], ["Ta to 2 N and 4 Ta; F to 1 Ta (×2)", 0.45]], "structure_Å": "Ta1 0.00 0.00 1.32; F2 -2.02 0.21 1.32; F3 -0.48 2.07 1.46; F4 -0.75 -1.92 1.54; F5 1.48 0.45 2.41; Ta(s) 0.83 0.29 -1.28; Ta(s) -2.61 0.23 -0.81; Ta(s) -0.45 -2.34 -0.52; Ta(s) -0.36 2.87 -0.48; N(s) 1.24 -1.24 0.14"}, "run_times": ["a search for a fragment's poses with the learned potential PET-MAD (101 atoms): 1,412 s on 16 vCPUs (Intel Xeon).", "relaxations with a learned potential, and not DFT (101 atoms): 33 s on one shared H100.", "rev-vdW-DF2 relaxation of a slab, 6 runs (96 to 101 atoms): 72 to 755 s each on 16 vCPUs (AMD EPYC, Intel Xeon).", "rev-vdW-DF2 single point on a slab, with a search for lower electronic states, 3 runs (96 to 101 atoms): 51 to 1,028 s each on 16 vCPUs (AMD EPYC, Intel Xeon).", "r²SCAN+rVV10 single point on a slab, with a search for lower electronic states, 2 runs (96 to 101 atoms): 366 to 514 s each on 16 vCPUs (AMD EPYC, Intel Xeon).", "optB88-vdW single point on a slab, with a search for lower electronic states, 2 runs (96 to 101 atoms): 78 to 293 s each on 16 vCPUs (AMD EPYC, Intel Xeon).", "RPBE single point on a slab, with a search for lower electronic states, 2 runs (96 to 101 atoms): 110 to 153 s each on 16 vCPUs (Intel Xeon).", "rev-vdW-DF2 force constants of an adsorbate by finite differences in the DFT code (101 atoms): 1,164 s on 16 vCPUs (Intel Xeon)."]}